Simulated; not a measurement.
{"material": "amorphous Sc₀.₉B₀.₁O₁.₅ on 4H-SiC", "family": "amorphous insulators on GaN and silicon carbide", "design": {"channel": "4H-SiC", "host": "Sc", "guest": "B", "share": 0.1, "nitrogen": 0}, "what": "one periodic stack of amorphous Sc₀.₉B₀.₁O₁.₅ and 4H-SiC(0001), with two interfaces", "formula": "Sc36B4C120H24O72Si120", "method": "Quenched from the melt with the learned potential PET-MAD, and partly relaxed in r²SCAN with the channel's inner planes held. The barriers use this stack's line-up, HSE06 edges for the channel, and dielectric-dependent PBE0 edges for the vibrating glass. The channel is two mirrored halves, whose backs are capped with hydrogen and face each other across a gap.", "check_against_measurements": {"summary": "Barriers for holes were compared with 18 photoemission values from three groups, mostly of simple oxides on GaN. A change of insulator within one group's values was 0.63 eV off, against 1.03 eV for predicting no change, but among the metal oxides alone it was hardly better than predicting no change. Barriers for electrons failed the same check (1.6 eV off, no better than no change), and oxynitrides, the interface's own dipole and the other properties are unchecked.", "properties": {"barrier for holes": {"bar": "missed, with an error in a change of 0.63 eV, where 0.5 was allowed and predicting no change gives 1.03", "least_change_taken_as_resolved": "0.65 eV"}}, "failed": {"barrier for electrons": "an error in a change of 1.63 eV, against a bar of 0.50 and 1.60 for predicting no change"}}, "known_limit": "Against 12 measured cases on GaN and SiC, ten of this method's conduction edges were within about 0.8 eV, as often high as low. MgO's was about 3 eV too low, and that of an oxide of Al and Ti 1.5 eV too high. So a change in the barrier for electrons between insulators was no better than predicting none.", "caveats": ["By our own rule, a cell is partly crystallised if its cations' strongest Bragg peak is over half a perfect crystal's. Glassy ones have 0.15 to 0.4 of it, and some lie between.", "The hybrid's gaps of these glasses can miss those of real films by about 2 eV either way. Silica's is 9.9 eV against a measured 8.9 (Afanas'ev and Stesmans, 2000), and MgO's barriers on GaN are 2.3 eV for holes and 0.1 for electrons, against a measured 1.2 and 2.8 (Supardan and colleagues, 2019)."], "quench_ps": 13.8, "partly_crystallised": false, "strongest_bragg_peak_of_the_cations": 0.25, "barriers_ev": {"electrons": 0.375, "holes": 2.538}, "r2scan_gap_at_one_k_point_ev": 2.393, "largest_force_left_ev_angstrom": 0.12, "structure_from_learned_potential": {"lattice_angstrom": [[9.228, 5.328, 0.0], [-9.228, 5.328, 0.0], [0.0, 0.0, 43.502]], "sites_fractional": [["Si", 0.0069, 0.5048, 0.6307], ["Si", 0.1717, 0.8339, 0.6307], ["Si", 0.0052, 0.0024, 0.6298], ["Si", 0.1697, 0.3353, 0.6297], ["Si", 0.3381, 0.6719, 0.6313], ["Si", 0.3361, 0.1687, 0.63], ["Si", 0.5063, 0.5021, 0.6308], ["Si", 0.6709, 0.8353, 0.6302], ["Si", 0.507, 0.0086, 0.6304], ["Si", 0.6683, 0.3318, 0.6289], ["Si", 0.8354, 0.6692, 0.6309], ["Si", 0.8393, 0.1699, 0.6301], ["C", 0.1714, 0.6691, 0.6155], ["C", 0.3373, 0.0014, 0.6161], ["C", 0.1694, 0.1686, 0.6151], ["C", 0.338, 0.5036, 0.6168], ["C", 0.5047, 0.8387, 0.6167], ["C", 0.5031, 0.3346, 0.6153], ["C", 0.6704, 0.6695, 0.6154], ["C", 0.8375, 0.0019, 0.6158], ["C", 0.6725, 0.1686, 0.6148], ["C", 0.8362, 0.5018, 0.6169], ["C", 0.004, 0.8346, 0.6161], ["C", 0.0035, 0.3368, 0.6154], ["Si", 0.1675, 0.667, 0.5723], ["Si", 0.3339, 0.9999, 0.5724], ["Si", 0.1669, 0.1669, 0.572], ["Si", 0.3341, 0.5008, 0.5728], ["Si", 0.5006, 0.8343, 0.5726], ["Si", 0.5003, 0.3336, 0.5721], ["Si", 0.6673, 0.6671, 0.5723], ["Si", 0.834, 0.0003, 0.5723], ["Si", 0.6675, 0.1666, 0.5718], ["Si", 0.8338, 0.5004, 0.5726], ["Si", 0.0006, 0.8335, 0.5725], ["Si", 0.0004, 0.334, 0.5722], ["C", 0.1667, 0.5, 0.5577], ["C", 0.3333, 0.8333, 0.5577], ["C", 0.1667, 1.0, 0.5577], ["C", 0.3333, 0.3333, 0.5577], ["C", 0.5, 0.6667, 0.5577], ["C", 0.5, 0.1667, 0.5577], ["C", 0.6667, 0.5, 0.5577], ["C", 0.8333, 0.8333, 0.5577], ["C", 0.6667, 1.0, 0.5577], ["C", 0.8333, 0.3333, 0.5577], ["C", 0.0, 0.6667, 0.5577], ["C", 0.0, 0.1667, 0.5577], ["Si", 0.1667, 0.5, 0.5142], ["Si", 0.3333, 0.8333, 0.5142], ["Si", 0.1667, 1.0, 0.5142], ["Si", 0.3333, 0.3333, 0.5142], ["Si", 0.5, 0.6667, 0.5142], ["Si", 0.5, 0.1667, 0.5142], ["Si", 0.6667, 0.5, 0.5142], ["Si", 0.8333, 0.8333, 0.5142], ["Si", 0.6667, 1.0, 0.5142], ["Si", 0.8333, 0.3333, 0.5142], ["Si", 0.0, 0.6667, 0.5142], ["Si", 0.0, 0.1667, 0.5142], ["C", 0.1667, 0.6667, 0.4997], ["C", 0.3333, 0.0, 0.4997], ["C", 0.1667, 0.1667, 0.4997], ["C", 0.3333, 0.5, 0.4997], ["C", 0.5, 0.8333, 0.4997], ["C", 0.5, 0.3333, 0.4997], ["C", 0.6667, 0.6667, 0.4997], ["C", 0.8333, 0.0, 0.4997], ["C", 0.6667, 0.1667, 0.4997], ["C", 0.8333, 0.5, 0.4997], ["C", 0.0, 0.8333, 0.4997], ["C", 0.0, 0.3333, 0.4997], ["Si", 0.1667, 0.6667, 0.4563], ["Si", 0.3333, 0.0, 0.4563], ["Si", 0.1667, 0.1667, 0.4563], ["Si", 0.3333, 0.5, 0.4563], ["Si", 0.5, 0.8333, 0.4563], ["Si", 0.5, 0.3333, 0.4563], ["Si", 0.6667, 0.6667, 0.4563], ["Si", 0.8333, 0.0, 0.4563], ["Si", 0.6667, 0.1667, 0.4563], ["Si", 0.8333, 0.5, 0.4563], ["Si", 0.0, 0.8333, 0.4563], ["Si", 0.0, 0.3333, 0.4563], ["C", 1.0, 0.5, 0.442], ["C", 0.1667, 0.8333, 0.442], ["C", 0.0, 0.0, 0.442], ["C", 0.1667, 0.3333, 0.442], ["C", 0.3333, 0.6667, 0.442], ["C", 0.3333, 0.1667, 0.442], ["C", 0.5, 0.5, 0.442], ["C", 0.6667, 0.8333, 0.442], ["C", 0.5, 1.0, 0.442], ["C", 0.6667, 0.3333, 0.442], ["C", 0.8333, 0.6667, 0.442], ["C", 0.8333, 0.1667, 0.442], ["Si", 1.0, 0.5, 0.3984], ["Si", 0.1667, 0.8333, 0.3984], ["Si", 0.0, 0.0, 0.3984], ["Si", 0.1667, 0.3333, 0.3984], ["Si", 0.3333, 0.6667, 0.3984], ["Si", 0.3333, 0.1667, 0.3984], ["Si", 0.5, 0.5, 0.3984], ["Si", 0.6667, 0.8333, 0.3984], ["Si", 0.5, 1.0, 0.3984], ["Si", 0.6667, 0.3333, 0.3984], ["Si", 0.8333, 0.6667, 0.3984], ["Si", 0.8333, 0.1667, 0.3984], ["C", 0.1667, 0.6667, 0.3839], ["C", 0.3333, 0.0, 0.3839], ["C", 0.1667, 0.1667, 0.3839], ["C", 0.3333, 0.5, 0.3839], ["C", 0.5, 0.8333, 0.3839], ["C", 0.5, 0.3333, 0.3839], ["C", 0.6667, 0.6667, 0.3839], ["C", 0.8333, 0.0, 0.3839], ["C", 0.6667, 0.1667, 0.3839], ["C", 0.8333, 0.5, 0.3839], ["C", 0.0, 0.8333, 0.3839], ["C", 0.0, 0.3333, 0.3839], ["H", 0.1667, 0.6667, 0.3593], ["H", 0.3333, 0.0, 0.3593], ["H", 0.1667, 0.1667, 0.3593], ["H", 0.3333, 0.5, 0.3593], ["H", 0.5, 0.8333, 0.3593], ["H", 0.5, 0.3333, 0.3593], ["H", 0.6667, 0.6667, 0.3593], ["H", 0.8333, 0.0, 0.3593], ["H", 0.6667, 0.1667, 0.3593], ["H", 0.8333, 0.5, 0.3593], ["H", 0.0, 0.8333, 0.3593], ["H", 0.0, 0.3333, 0.3593], ["Si", 0.9951, 0.4942, 0.0001], ["Si", 0.1628, 0.8377, 0.9994], ["Si", 0.9953, 0.0001, 0.0003], ["Si", 0.1633, 0.3318, 0.9996], ["Si", 0.331, 0.6661, 0.9989], ["Si", 0.3301, 0.1653, 0.0007], ["Si", 0.4963, 0.4984, 0.0011], ["Si", 0.6635, 0.8302, 0.9999], ["Si", 0.4966, 0.9996, 0.9978], ["Si", 0.6622, 0.3337, 0.9998], ["Si", 0.8327, 0.6652, 0.9984], ["Si", 0.829, 0.1635, 0.9993], ["C", 0.1638, 0.6672, 0.0128], ["C", 0.3323, 0.9994, 0.0143], ["C", 0.1636, 0.1654, 0.0145], ["C", 0.3303, 0.5006, 0.0144], ["C", 0.4972, 0.8331, 0.0132], ["C", 0.4967, 0.3322, 0.0148], ["C", 0.6656, 0.665, 0.014], ["C", 0.8287, 0.9979, 0.0144], ["C", 0.6627, 0.1657, 0.0133], ["C", 0.8303, 0.4983, 0.0142], ["C", 0.9963, 0.8334, 0.0141], ["C", 0.9959, 0.3292, 0.0146], ["Si", 0.1664, 0.667, 0.0572], ["Si", 0.3334, 0.9998, 0.0577], ["Si", 0.1661, 0.1664, 0.0578], ["Si", 0.3327, 0.5004, 0.0578], ["Si", 0.4994, 0.8335, 0.0573], ["Si", 0.4996, 0.3332, 0.0581], ["Si", 0.6669, 0.6666, 0.0576], ["Si", 0.8326, 0.9998, 0.0578], ["Si", 0.6659, 0.1664, 0.0573], ["Si", 0.8328, 0.4997, 0.0576], ["Si", 0.9992, 0.8332, 0.0576], ["Si", 0.9991, 0.3323, 0.0578], ["C", 0.1667, 0.5, 0.0722], ["C", 0.3333, 0.8333, 0.0722], ["C", 0.1667, 1.0, 0.0722], ["C", 0.3333, 0.3333, 0.0722], ["C", 0.5, 0.6667, 0.0722], ["C", 0.5, 0.1667, 0.0722], ["C", 0.6667, 0.5, 0.0722], ["C", 0.8333, 0.8333, 0.0722], ["C", 0.6667, 1.0, 0.0722], ["C", 0.8333, 0.3333, 0.0722], ["C", 0.0, 0.6667, 0.0722], ["C", 0.0, 0.1667, 0.0722], ["Si", 0.1667, 0.5, 0.1158], ["Si", 0.3333, 0.8333, 0.1158], ["Si", 0.1667, 1.0, 0.1158], ["Si", 0.3333, 0.3333, 0.1158], ["Si", 0.5, 0.6667, 0.1158], ["Si", 0.5, 0.1667, 0.1158], ["Si", 0.6667, 0.5, 0.1158], ["Si", 0.8333, 0.8333, 0.1158], ["Si", 0.6667, 1.0, 0.1158], ["Si", 0.8333, 0.3333, 0.1158], ["Si", 0.0, 0.6667, 0.1158], ["Si", 0.0, 0.1667, 0.1158], ["C", 0.1667, 0.6667, 0.1303], ["C", 0.3333, 0.0, 0.1303], ["C", 0.1667, 0.1667, 0.1303], ["C", 0.3333, 0.5, 0.1303], ["C", 0.5, 0.8333, 0.1303], ["C", 0.5, 0.3333, 0.1303], ["C", 0.6667, 0.6667, 0.1303], ["C", 0.8333, 0.0, 0.1303], ["C", 0.6667, 0.1667, 0.1303], ["C", 0.8333, 0.5, 0.1303], ["C", 0.0, 0.8333, 0.1303], ["C", 0.0, 0.3333, 0.1303], ["Si", 0.1667, 0.6667, 0.1736], ["Si", 0.3333, 0.0, 0.1736], ["Si", 0.1667, 0.1667, 0.1736], ["Si", 0.3333, 0.5, 0.1736], ["Si", 0.5, 0.8333, 0.1736], ["Si", 0.5, 0.3333, 0.1736], ["Si", 0.6667, 0.6667, 0.1736], ["Si", 0.8333, 0.0, 0.1736], ["Si", 0.6667, 0.1667, 0.1736], ["Si", 0.8333, 0.5, 0.1736], ["Si", 0.0, 0.8333, 0.1736], ["Si", 0.0, 0.3333, 0.1736], ["C", 1.0, 0.5, 0.188], ["C", 0.1667, 0.8333, 0.188], ["C", 0.0, 0.0, 0.188], ["C", 0.1667, 0.3333, 0.188], ["C", 0.3333, 0.6667, 0.188], ["C", 0.3333, 0.1667, 0.188], ["C", 0.5, 0.5, 0.188], ["C", 0.6667, 0.8333, 0.188], ["C", 0.5, 1.0, 0.188], ["C", 0.6667, 0.3333, 0.188], ["C", 0.8333, 0.6667, 0.188], ["C", 0.8333, 0.1667, 0.188], ["Si", 1.0, 0.5, 0.2315], ["Si", 0.1667, 0.8333, 0.2315], ["Si", 0.0, 0.0, 0.2315], ["Si", 0.1667, 0.3333, 0.2315], ["Si", 0.3333, 0.6667, 0.2315], ["Si", 0.3333, 0.1667, 0.2315], ["Si", 0.5, 0.5, 0.2315], ["Si", 0.6667, 0.8333, 0.2315], ["Si", 0.5, 1.0, 0.2315], ["Si", 0.6667, 0.3333, 0.2315], ["Si", 0.8333, 0.6667, 0.2315], ["Si", 0.8333, 0.1667, 0.2315], ["C", 0.1667, 0.6667, 0.246], ["C", 0.3333, 0.0, 0.246], ["C", 0.1667, 0.1667, 0.246], ["C", 0.3333, 0.5, 0.246], ["C", 0.5, 0.8333, 0.246], ["C", 0.5, 0.3333, 0.246], ["C", 0.6667, 0.6667, 0.246], ["C", 0.8333, 0.0, 0.246], ["C", 0.6667, 0.1667, 0.246], ["C", 0.8333, 0.5, 0.246], ["C", 0.0, 0.8333, 0.246], ["C", 0.0, 0.3333, 0.246], ["H", 0.1667, 0.6667, 0.2706], ["H", 0.3333, 0.0, 0.2706], ["H", 0.1667, 0.1667, 0.2706], ["H", 0.3333, 0.5, 0.2706], ["H", 0.5, 0.8333, 0.2706], ["H", 0.5, 0.3333, 0.2706], ["H", 0.6667, 0.6667, 0.2706], ["H", 0.8333, 0.0, 0.2706], ["H", 0.6667, 0.1667, 0.2706], ["H", 0.8333, 0.5, 0.2706], ["H", 0.0, 0.8333, 0.2706], ["H", 0.0, 0.3333, 0.2706], ["O", 0.9863, 0.7733, 0.781], ["Sc", 0.499, 0.6422, 0.9333], ["O", 0.0511, 0.3126, 0.8972], ["O", 0.1583, 0.0173, 0.7253], ["O", 0.2668, 0.4253, 0.8357], ["Sc", 0.3559, 0.115, 0.8732], ["O", 0.0273, 0.6864, 0.7241], ["O", 0.1674, 0.8616, 0.9618], ["O", 0.6743, 0.8384, 0.6681], ["Sc", 0.7744, 0.0114, 0.8121], ["O", 0.1202, 0.6414, 0.9167], ["O", 0.6704, 0.0652, 0.8449], ["Sc", 0.5118, 0.7886, 0.7015], ["O", 0.3461, 0.6912, 0.6688], ["Sc", 0.1946, 0.5316, 0.8092], ["O", 0.8145, 0.3627, 0.9059], ["O", 0.9953, 0.1778, 0.7206], ["B", 0.4226, 0.7533, 0.7913], ["Sc", 0.3041, 0.8296, 0.9336], ["O", 0.3809, 0.832, 0.7271], ["O", 0.1812, 0.5033, 0.7216], ["O", 0.5169, 0.6293, 0.7242], ["Sc", 0.17, 0.2331, 0.8089], ["O", 0.2134, 0.9357, 0.9009], ["Sc", 0.1965, 0.6868, 0.7028], ["O", 0.1771, 0.059, 0.7873], ["O", 0.526, 0.5076, 0.6675], ["Sc", 0.9026, 0.5581, 0.9313], ["O", 0.8361, 0.6751, 0.6687], ["Sc", 0.5727, 0.1475, 0.817], ["O", 0.5345, 0.2161, 0.9022], ["O", 0.9373, 0.9409, 0.9015], ["Sc", 0.4721, 0.3311, 0.9336], ["O", 0.96, 0.1535, 0.8408], ["Sc", 0.2281, 0.9108, 0.806], ["O", 0.0082, 0.0023, 0.6682], ["O", 0.3304, 0.51, 0.9083], ["Sc", 0.2335, 0.3427, 0.8788], ["O", 0.5552, 0.8755, 0.7899], ["O", 0.731, 0.1525, 0.7837], ["O", 0.1672, 0.823, 0.6684], ["Sc", 0.9269, 0.2352, 0.7607], ["O", 0.8476, 0.172, 0.6679], ["B", 0.7252, 0.3376, 0.7232], ["O", 0.7326, 0.0749, 0.904], ["Sc", 0.1185, 0.7346, 0.8763], ["O", 0.4385, 0.0777, 0.7776], ["Sc", 0.5499, 0.9996, 0.752], ["Sc", 0.8691, 0.2385, 0.873], ["Sc", 0.1428, 0.4632, 0.9322], ["O", 0.9881, 0.0045, 0.9623], ["O", 0.4912, 0.4935, 0.9634], ["O", 0.492, 0.9986, 0.9593], ["Sc", 0.9973, 0.9431, 0.7573], ["O", 0.9907, 0.4801, 0.9628], ["O", 0.1255, 0.3613, 0.7799], ["B", 0.591, 0.1764, 0.6824], ["O", 0.6607, 0.8225, 0.9619], ["O", 0.8537, 0.8335, 0.7211], ["Sc", 0.8139, 0.9772, 0.9341], ["O", 0.3352, 0.6694, 0.9599], ["O", 0.2102, 0.1564, 0.8504], ["O", 0.3278, 0.1656, 0.963], ["O", 0.0692, 0.5557, 0.8452], ["O", 0.162, 0.3371, 0.9627], ["Sc", 0.8581, 0.7092, 0.8192], ["Sc", 0.5385, 0.4571, 0.8135], ["O", 0.3788, 0.0016, 0.8382], ["Sc", 0.6616, 0.5957, 0.7012], ["O", 0.1603, 0.3255, 0.6673], ["O", 0.9644, 0.4913, 0.7965], ["O", 0.8143, 0.1474, 0.9615], ["O", 0.381, 0.829, 0.8921], ["O", 0.7088, 0.4552, 0.7268], ["Sc", 0.006, 0.9968, 0.8584], ["O", 0.7209, 0.546, 0.7895], ["B", 0.944, 0.4719, 0.8279], ["O", 0.335, 0.3139, 0.7255], ["Sc", 0.0118, 0.8275, 0.6953], ["O", 0.531, 0.2927, 0.8403], ["O", 0.5252, 0.0411, 0.6689], ["Sc", 0.8367, 0.0022, 0.6967], ["O", 0.4008, 0.6158, 0.7871], ["Sc", 0.5742, 0.9151, 0.8783], ["O", 0.8428, 0.6608, 0.9612], ["O", 0.9034, 0.6443, 0.888], ["Sc", 0.8922, 0.5718, 0.7592], ["Sc", 0.6739, 0.189, 0.9338], ["O", 0.3316, 0.1677, 0.6668], ["O", 0.6572, 0.3054, 0.6667], ["Sc", 0.333, 0.4788, 0.7463], ["Sc", 0.0172, 0.3533, 0.6946], ["O", 0.0639, 0.8394, 0.8407], ["O", 0.6358, 0.7921, 0.902], ["O", 0.0236, 0.5112, 0.6682], ["O", 0.8568, 0.3512, 0.731], ["Sc", 0.1538, 0.0312, 0.9337], ["O", 0.8189, 0.3688, 0.8418], ["O", 0.6742, 0.97, 0.7229], ["O", 0.296, 0.7558, 0.7989], ["O", 0.6063, 0.1962, 0.7147], ["Sc", 0.3348, 0.1702, 0.7559], ["Sc", 0.6858, 0.4079, 0.8756], ["O", 0.9293, 0.0615, 0.7805], ["O", 0.6512, 0.3326, 0.9616], ["O", 0.6832, 0.5781, 0.8485], ["O", 0.8115, 0.8582, 0.8369], ["Sc", 0.7547, 0.7094, 0.8857], ["Sc", 0.1967, 0.1848, 0.6945], ["O", 0.2868, 0.2195, 0.9071], ["O", 0.6191, 0.515, 0.9079], ["O", 0.3739, 0.3375, 0.785]]}, "structure_after_r2scan": {"lattice_angstrom": [[9.228, 5.328, 0.0], [-9.228, 5.328, 0.0], [0.0, 0.0, 43.502]], "sites_fractional": [["Si", 0.0049, 0.5026, 0.6306], ["Si", 0.1698, 0.832, 0.6304], ["Si", 0.003, 0.0005, 0.6295], ["Si", 0.1679, 0.3337, 0.6297], ["Si", 0.3359, 0.6696, 0.6308], ["Si", 0.335, 0.1671, 0.6299], ["Si", 0.5045, 0.5001, 0.6305], ["Si", 0.6684, 0.8327, 0.6297], ["Si", 0.5047, 0.0064, 0.6298], ["Si", 0.6665, 0.3301, 0.6286], ["Si", 0.8336, 0.6668, 0.6303], ["Si", 0.8371, 0.1682, 0.6298], ["C", 0.1695, 0.6673, 0.6155], ["C", 0.3354, 0.9999, 0.616], ["C", 0.1681, 0.1672, 0.6153], ["C", 0.3363, 0.5017, 0.6168], ["C", 0.5027, 0.8368, 0.6165], ["C", 0.5017, 0.3331, 0.6152], ["C", 0.6687, 0.6676, 0.6153], ["C", 0.8356, 0.0002, 0.6159], ["C", 0.6708, 0.1671, 0.6146], ["C", 0.8349, 0.4998, 0.6168], ["C", 0.0024, 0.8331, 0.616], ["C", 0.002, 0.3351, 0.6155], ["Si", 0.1672, 0.6666, 0.5722], ["Si", 0.3336, 0.9997, 0.5723], ["Si", 0.1668, 0.1667, 0.572], ["Si", 0.3337, 0.5003, 0.5727], ["Si", 0.5002, 0.834, 0.5724], ["Si", 0.5, 0.3333, 0.5721], ["Si", 0.667, 0.6668, 0.5721], ["Si", 0.8337, 0.9999, 0.5722], ["Si", 0.6674, 0.1664, 0.5717], ["Si", 0.8336, 0.4999, 0.5725], ["Si", 0.0003, 0.8332, 0.5723], ["Si", 0.0002, 0.3337, 0.5722], ["C", 0.1667, 0.5, 0.5577], ["C", 0.3333, 0.8333, 0.5577], ["C", 0.1667, 1.0, 0.5577], ["C", 0.3333, 0.3333, 0.5577], ["C", 0.5, 0.6667, 0.5577], ["C", 0.5, 0.1667, 0.5577], ["C", 0.6667, 0.5, 0.5577], ["C", 0.8333, 0.8333, 0.5577], ["C", 0.6667, 1.0, 0.5577], ["C", 0.8333, 0.3333, 0.5577], ["C", 0.0, 0.6667, 0.5577], ["C", 0.0, 0.1667, 0.5577], ["Si", 0.1667, 0.5, 0.5142], ["Si", 0.3333, 0.8333, 0.5142], ["Si", 0.1667, 1.0, 0.5142], ["Si", 0.3333, 0.3333, 0.5142], ["Si", 0.5, 0.6667, 0.5142], ["Si", 0.5, 0.1667, 0.5142], ["Si", 0.6667, 0.5, 0.5142], ["Si", 0.8333, 0.8333, 0.5142], ["Si", 0.6667, 1.0, 0.5142], ["Si", 0.8333, 0.3333, 0.5142], ["Si", 0.0, 0.6667, 0.5142], ["Si", 0.0, 0.1667, 0.5142], ["C", 0.1667, 0.6667, 0.4997], ["C", 0.3333, 0.0, 0.4997], ["C", 0.1667, 0.1667, 0.4997], ["C", 0.3333, 0.5, 0.4997], ["C", 0.5, 0.8333, 0.4997], ["C", 0.5, 0.3333, 0.4997], ["C", 0.6667, 0.6667, 0.4997], ["C", 0.8333, 0.0, 0.4997], ["C", 0.6667, 0.1667, 0.4997], ["C", 0.8333, 0.5, 0.4997], ["C", 0.0, 0.8333, 0.4997], ["C", 0.0, 0.3333, 0.4997], ["Si", 0.1667, 0.6667, 0.4563], ["Si", 0.3333, 0.0, 0.4563], ["Si", 0.1667, 0.1667, 0.4563], ["Si", 0.3333, 0.5, 0.4563], ["Si", 0.5, 0.8333, 0.4563], ["Si", 0.5, 0.3333, 0.4563], ["Si", 0.6667, 0.6667, 0.4563], ["Si", 0.8333, 0.0, 0.4563], ["Si", 0.6667, 0.1667, 0.4563], ["Si", 0.8333, 0.5, 0.4563], ["Si", 0.0, 0.8333, 0.4563], ["Si", 0.0, 0.3333, 0.4563], ["C", 1.0, 0.5, 0.442], ["C", 0.1667, 0.8333, 0.442], ["C", 0.0, 0.0, 0.442], ["C", 0.1667, 0.3333, 0.442], ["C", 0.3333, 0.6667, 0.442], ["C", 0.3333, 0.1667, 0.442], ["C", 0.5, 0.5, 0.442], ["C", 0.6667, 0.8333, 0.442], ["C", 0.5, 1.0, 0.442], ["C", 0.6667, 0.3333, 0.442], ["C", 0.8333, 0.6667, 0.442], ["C", 0.8333, 0.1667, 0.442], ["Si", 1.0, 0.5, 0.3984], ["Si", 0.1667, 0.8333, 0.3984], ["Si", 0.0, 0.0, 0.3984], ["Si", 0.1667, 0.3333, 0.3984], ["Si", 0.3333, 0.6667, 0.3984], ["Si", 0.3333, 0.1667, 0.3984], ["Si", 0.5, 0.5, 0.3984], ["Si", 0.6667, 0.8333, 0.3984], ["Si", 0.5, 1.0, 0.3984], ["Si", 0.6667, 0.3333, 0.3984], ["Si", 0.8333, 0.6667, 0.3984], ["Si", 0.8333, 0.1667, 0.3984], ["C", 0.1667, 0.6667, 0.3839], ["C", 0.3333, 0.0, 0.3839], ["C", 0.1667, 0.1667, 0.3839], ["C", 0.3333, 0.5, 0.3839], ["C", 0.5, 0.8333, 0.3839], ["C", 0.5, 0.3333, 0.3839], ["C", 0.6667, 0.6667, 0.3839], ["C", 0.8333, 0.0, 0.3839], ["C", 0.6667, 0.1667, 0.3839], ["C", 0.8333, 0.5, 0.3839], ["C", 0.0, 0.8333, 0.3839], ["C", 0.0, 0.3333, 0.3839], ["H", 0.1667, 0.6667, 0.3593], ["H", 0.3333, 0.0, 0.3593], ["H", 0.1667, 0.1667, 0.3593], ["H", 0.3333, 0.5, 0.3593], ["H", 0.5, 0.8333, 0.3593], ["H", 0.5, 0.3333, 0.3593], ["H", 0.6667, 0.6667, 0.3593], ["H", 0.8333, 0.0, 0.3593], ["H", 0.6667, 0.1667, 0.3593], ["H", 0.8333, 0.5, 0.3593], ["H", 0.0, 0.8333, 0.3593], ["H", 0.0, 0.3333, 0.3593], ["Si", 0.9964, 0.4949, 0.0004], ["Si", 0.1627, 0.8372, 0.9999], ["Si", 0.9968, 0.9995, 0.0013], ["Si", 0.1636, 0.3313, 0.9998], ["Si", 0.3294, 0.6653, 0.0001], ["Si", 0.3299, 0.1652, 0.0007], ["Si", 0.4976, 0.5006, 0.0001], ["Si", 0.6638, 0.8313, 0.0009], ["Si", 0.4959, 0.9989, 0.9987], ["Si", 0.6632, 0.3329, 0.9994], ["Si", 0.8324, 0.6645, 0.9987], ["Si", 0.8296, 0.1631, 0.9996], ["C", 0.1632, 0.6671, 0.0134], ["C", 0.3318, 0.9996, 0.0145], ["C", 0.1645, 0.1658, 0.0148], ["C", 0.3308, 0.5, 0.0143], ["C", 0.4965, 0.8326, 0.0138], ["C", 0.4976, 0.3334, 0.014], ["C", 0.6658, 0.6653, 0.0141], ["C", 0.83, 0.9985, 0.0148], ["C", 0.6633, 0.1656, 0.0134], ["C", 0.8307, 0.4976, 0.014], ["C", 0.9961, 0.8322, 0.0145], ["C", 0.9964, 0.3294, 0.0146], ["Si", 0.1661, 0.6669, 0.0575], ["Si", 0.3333, 0.9998, 0.0578], ["Si", 0.1663, 0.1666, 0.0579], ["Si", 0.333, 0.5001, 0.0577], ["Si", 0.4992, 0.8333, 0.0576], ["Si", 0.4998, 0.3334, 0.0577], ["Si", 0.6668, 0.6663, 0.0576], ["Si", 0.8328, 0.9998, 0.058], ["Si", 0.666, 0.1665, 0.0573], ["Si", 0.8326, 0.4993, 0.0575], ["Si", 0.9991, 0.8328, 0.0578], ["Si", 0.999, 0.3322, 0.0578], ["C", 0.1667, 0.5, 0.0722], ["C", 0.3333, 0.8333, 0.0722], ["C", 0.1667, 1.0, 0.0722], ["C", 0.3333, 0.3333, 0.0722], ["C", 0.5, 0.6667, 0.0722], ["C", 0.5, 0.1667, 0.0722], ["C", 0.6667, 0.5, 0.0722], ["C", 0.8333, 0.8333, 0.0722], ["C", 0.6667, 1.0, 0.0722], ["C", 0.8333, 0.3333, 0.0722], ["C", 0.0, 0.6667, 0.0722], ["C", 0.0, 0.1667, 0.0722], ["Si", 0.1667, 0.5, 0.1158], ["Si", 0.3333, 0.8333, 0.1158], ["Si", 0.1667, 1.0, 0.1158], ["Si", 0.3333, 0.3333, 0.1158], ["Si", 0.5, 0.6667, 0.1158], ["Si", 0.5, 0.1667, 0.1158], ["Si", 0.6667, 0.5, 0.1158], ["Si", 0.8333, 0.8333, 0.1158], ["Si", 0.6667, 1.0, 0.1158], ["Si", 0.8333, 0.3333, 0.1158], ["Si", 0.0, 0.6667, 0.1158], ["Si", 0.0, 0.1667, 0.1158], ["C", 0.1667, 0.6667, 0.1303], ["C", 0.3333, 0.0, 0.1303], ["C", 0.1667, 0.1667, 0.1303], ["C", 0.3333, 0.5, 0.1303], ["C", 0.5, 0.8333, 0.1303], ["C", 0.5, 0.3333, 0.1303], ["C", 0.6667, 0.6667, 0.1303], ["C", 0.8333, 0.0, 0.1303], ["C", 0.6667, 0.1667, 0.1303], ["C", 0.8333, 0.5, 0.1303], ["C", 0.0, 0.8333, 0.1303], ["C", 0.0, 0.3333, 0.1303], ["Si", 0.1667, 0.6667, 0.1736], ["Si", 0.3333, 0.0, 0.1736], ["Si", 0.1667, 0.1667, 0.1736], ["Si", 0.3333, 0.5, 0.1736], ["Si", 0.5, 0.8333, 0.1736], ["Si", 0.5, 0.3333, 0.1736], ["Si", 0.6667, 0.6667, 0.1736], ["Si", 0.8333, 0.0, 0.1736], ["Si", 0.6667, 0.1667, 0.1736], ["Si", 0.8333, 0.5, 0.1736], ["Si", 0.0, 0.8333, 0.1736], ["Si", 0.0, 0.3333, 0.1736], ["C", 1.0, 0.5, 0.188], ["C", 0.1667, 0.8333, 0.188], ["C", 0.0, 0.0, 0.188], ["C", 0.1667, 0.3333, 0.188], ["C", 0.3333, 0.6667, 0.188], ["C", 0.3333, 0.1667, 0.188], ["C", 0.5, 0.5, 0.188], ["C", 0.6667, 0.8333, 0.188], ["C", 0.5, 1.0, 0.188], ["C", 0.6667, 0.3333, 0.188], ["C", 0.8333, 0.6667, 0.188], ["C", 0.8333, 0.1667, 0.188], ["Si", 1.0, 0.5, 0.2315], ["Si", 0.1667, 0.8333, 0.2315], ["Si", 0.0, 0.0, 0.2315], ["Si", 0.1667, 0.3333, 0.2315], ["Si", 0.3333, 0.6667, 0.2315], ["Si", 0.3333, 0.1667, 0.2315], ["Si", 0.5, 0.5, 0.2315], ["Si", 0.6667, 0.8333, 0.2315], ["Si", 0.5, 1.0, 0.2315], ["Si", 0.6667, 0.3333, 0.2315], ["Si", 0.8333, 0.6667, 0.2315], ["Si", 0.8333, 0.1667, 0.2315], ["C", 0.1667, 0.6667, 0.246], ["C", 0.3333, 0.0, 0.246], ["C", 0.1667, 0.1667, 0.246], ["C", 0.3333, 0.5, 0.246], ["C", 0.5, 0.8333, 0.246], ["C", 0.5, 0.3333, 0.246], ["C", 0.6667, 0.6667, 0.246], ["C", 0.8333, 0.0, 0.246], ["C", 0.6667, 0.1667, 0.246], ["C", 0.8333, 0.5, 0.246], ["C", 0.0, 0.8333, 0.246], ["C", 0.0, 0.3333, 0.246], ["H", 0.1667, 0.6667, 0.2706], ["H", 0.3333, 0.0, 0.2706], ["H", 0.1667, 0.1667, 0.2706], ["H", 0.3333, 0.5, 0.2706], ["H", 0.5, 0.8333, 0.2706], ["H", 0.5, 0.3333, 0.2706], ["H", 0.6667, 0.6667, 0.2706], ["H", 0.8333, 0.0, 0.2706], ["H", 0.6667, 0.1667, 0.2706], ["H", 0.8333, 0.5, 0.2706], ["H", 0.0, 0.8333, 0.2706], ["H", 0.0, 0.3333, 0.2706], ["O", 0.9717, 0.7703, 0.7801], ["Sc", 0.4947, 0.6659, 0.9344], ["O", 0.0575, 0.3181, 0.8965], ["O", 0.1481, 0.0118, 0.7247], ["O", 0.2455, 0.4227, 0.8361], ["Sc", 0.3481, 0.104, 0.8731], ["O", 0.0214, 0.682, 0.7236], ["O", 0.1661, 0.8586, 0.9622], ["O", 0.6694, 0.8334, 0.6678], ["Sc", 0.7538, 0.0037, 0.8128], ["O", 0.1256, 0.6387, 0.9144], ["O", 0.6476, 0.0496, 0.8461], ["Sc", 0.5067, 0.7852, 0.7005], ["O", 0.3415, 0.6864, 0.6685], ["Sc", 0.1739, 0.5234, 0.8071], ["O", 0.8096, 0.351, 0.9061], ["O", 0.9862, 0.168, 0.7208], ["B", 0.3877, 0.7523, 0.7888], ["Sc", 0.3037, 0.8272, 0.9342], ["O", 0.3743, 0.8263, 0.7259], ["O", 0.174, 0.4988, 0.7215], ["O", 0.512, 0.6267, 0.7234], ["Sc", 0.1638, 0.2344, 0.8106], ["O", 0.2265, 0.9262, 0.9011], ["Sc", 0.1888, 0.68, 0.7015], ["O", 0.1536, 0.0542, 0.7872], ["O", 0.522, 0.5044, 0.6674], ["Sc", 0.8936, 0.5464, 0.9326], ["O", 0.8335, 0.6719, 0.6682], ["Sc", 0.5265, 0.0892, 0.8159], ["O", 0.5276, 0.194, 0.902], ["O", 0.9737, 0.976, 0.9035], ["Sc", 0.4704, 0.3312, 0.9342], ["O", 0.9422, 0.1415, 0.8393], ["Sc", 0.1818, 0.8891, 0.805], ["O", 0.0046, 0.9997, 0.6681], ["O", 0.3392, 0.5069, 0.9093], ["Sc", 0.2391, 0.3448, 0.8795], ["O", 0.518, 0.8776, 0.7913], ["O", 0.7102, 0.1396, 0.7836], ["O", 0.164, 0.8204, 0.6681], ["Sc", 0.9042, 0.214, 0.7603], ["O", 0.8435, 0.169, 0.6678], ["B", 0.7189, 0.3327, 0.7224], ["O", 0.7465, 0.0706, 0.904], ["Sc", 0.1016, 0.7308, 0.8763], ["O", 0.4169, 0.0687, 0.7753], ["Sc", 0.5359, 0.998, 0.7494], ["Sc", 0.8736, 0.239, 0.8741], ["Sc", 0.1477, 0.4648, 0.9327], ["O", 0.9938, 0.0024, 0.9634], ["O", 0.496, 0.5031, 0.9621], ["O", 0.4905, 0.9983, 0.9604], ["Sc", 0.9801, 0.938, 0.7552], ["O", 0.996, 0.4834, 0.9628], ["O", 0.0985, 0.3419, 0.7809], ["B", 0.5864, 0.1725, 0.6817], ["O", 0.6612, 0.8287, 0.9632], ["O", 0.8431, 0.8241, 0.7195], ["Sc", 0.8257, 0.976, 0.9355], ["O", 0.3274, 0.6663, 0.9613], ["O", 0.1978, 0.1503, 0.8511], ["O", 0.3267, 0.1651, 0.9629], ["O", 0.0638, 0.5691, 0.8432], ["O", 0.1627, 0.3352, 0.9628], ["Sc", 0.8272, 0.7124, 0.816], ["Sc", 0.5425, 0.4227, 0.8114], ["O", 0.332, 0.9625, 0.8385], ["Sc", 0.6602, 0.5954, 0.7002], ["O", 0.1559, 0.3221, 0.6674], ["O", 0.947, 0.4851, 0.7962], ["O", 0.8151, 0.1449, 0.9617], ["O", 0.4385, 0.8155, 0.9046], ["O", 0.7046, 0.4513, 0.7256], ["Sc", 0.9899, 0.9937, 0.859], ["O", 0.7104, 0.545, 0.7857], ["B", 0.936, 0.4736, 0.8279], ["O", 0.3225, 0.3082, 0.726], ["Sc", 0.0079, 0.824, 0.6944], ["O", 0.5187, 0.2564, 0.8389], ["O", 0.5218, 0.0371, 0.6685], ["Sc", 0.8294, 0.998, 0.6955], ["O", 0.3738, 0.618, 0.7841], ["Sc", 0.6047, 0.9004, 0.8793], ["O", 0.8403, 0.6566, 0.9614], ["O", 0.9052, 0.6522, 0.8923], ["Sc", 0.8857, 0.5669, 0.7582], ["Sc", 0.6657, 0.1719, 0.9342], ["O", 0.3311, 0.1651, 0.6669], ["O", 0.6542, 0.3023, 0.6665], ["Sc", 0.3288, 0.4804, 0.745], ["Sc", 0.0107, 0.3469, 0.6946], ["O", 0.0224, 0.827, 0.8405], ["O", 0.6708, 0.7887, 0.906], ["O", 0.0201, 0.5066, 0.6683], ["O", 0.8484, 0.3432, 0.7308], ["Sc", 0.1545, 0.0267, 0.9336], ["O", 0.8231, 0.3659, 0.8435], ["O", 0.6685, 0.9667, 0.7228], ["O", 0.2562, 0.7458, 0.7941], ["O", 0.6004, 0.1916, 0.714], ["Sc", 0.3133, 0.1616, 0.7561], ["Sc", 0.6721, 0.3709, 0.8751], ["O", 0.8877, 0.0281, 0.7788], ["O", 0.655, 0.3299, 0.9608], ["O", 0.683, 0.5522, 0.8453], ["O", 0.7675, 0.8429, 0.8411], ["Sc", 0.7381, 0.6741, 0.884], ["Sc", 0.193, 0.1804, 0.6934], ["O", 0.2922, 0.2155, 0.9064], ["O", 0.6167, 0.4849, 0.9044], ["O", 0.3636, 0.3335, 0.7862]]}, "definitions": "The barrier for holes is the channel's valence edge less the insulator's, and that for electrons is the insulator's conduction edge less the channel's. By our own rule, the glass's valence edge passes over one filled level for every 20 anions, which in oxides usually puts it 0.2 to 0.7 eV under the highest, and with nitrogen can put it further. Its conduction edge passes over up to as many empty levels that are spread over fewer than ten atoms.", "run_times": ["r²SCAN and HSE06 on the channel's crystal (8 atoms): 8 s on 16 vCPUs (Intel Xeon).", "melt, quench and vibrations of the glass with PET-MAD, 6 runs (105 atoms): 1,580 to 1,895 s each on 4 vCPUs (AMD EPYC).", "r²SCAN relaxation of the glass in the DFT code, 6 runs (105 atoms): 182 to 604 s each on 16 vCPUs (AMD EPYC, Intel Xeon).", "levels of the glass in the DFT code, once with HSE06 and twice with dielectric-dependent PBE0, 6 runs (105 atoms): 257 to 541 s each on 16 vCPUs (AMD EPYC, Intel Xeon).", "melt and quench of the insulator on the channel with PET-MAD, 10 runs (280 atoms): 697 to 3,211 s each on 16 vCPUs (AMD EPYC, Intel Xeon).", "r²SCAN relaxation of the stack in the DFT code, 10 runs (376 atoms): 186 to 417 s each on 16 vCPUs (Intel Xeon)."]}